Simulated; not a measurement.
{"formula": "C19H18O2", "space_group": "P2_1", "property": "relaxed structure and formation energy", "method": {"name": "r²SCAN+rVV10", "program": "dft", "known_error": "On molecular and organic crystals with hydrogen in our tests, none with a Hubbard U, it put 14 formation energies 0.1 eV per atom below their measured enthalpies, and made volumes 5% too small, on average. Its competing phases and elements may have used any of our builds. Put on one zero, their energies agreed within 0.13 meV per atom in nine of ten, but about one magnetic run in fifty ended in another state."}, "notes": ["The hull is built from a list of measured and predicted phases of these elements, in the same method. Most of those were relaxed by a learned potential and then loosely by DFT, which in a few left the potential's cell as it was.", "The formation energy leaves out zero-point energy, which matters with so much hydrogen.", "The cohesive energy is relative to free atoms, and not to free molecules.", "An organic compound can lie far above the hull and still keep, since its bonds change only over high barriers.", "The groups are judged by their atoms' distances, and leave out bonds to metals.", "A label such as C1 counts that element's sites, in the structure's order.", "The formation energy is relative to graphite, H₂ molecules and O₂ molecules.", "Our list of phases has no other structure of this formula, so none was compared.", "In a crystal of molecules, the gap in r²SCAN+rVV10 was typically 35 to 45% narrower than by G₀W₀ in our tests."], "structure": {"cell": {"a": 9.501, "b": 7.657, "c": 10.7, "beta": 111.79}, "sites": [["C", "2a", 0.0134, -0.0204, 0.3781], ["C", "2a", 0.0027, 0.5046, 0.4997], ["C", "2a", 0.0783, 0.1766, 0.0755], ["C", "2a", 0.1028, 0.4011, 0.7284], ["C", "2a", 0.1358, 0.4522, 0.4827], ["C", "2a", 0.1455, 0.4794, 0.349], ["C", "2a", 0.2157, 0.2209, 0.16], ["C", "2a", 0.236, 0.3505, 0.713], ["C", "2a", 0.2529, 0.3763, 0.5909], ["C", "2a", 0.2764, 0.4039, 0.188], ["C", "2a", 0.2986, 0.4502, 0.3347], ["C", "2a", 0.3137, 0.9309, 0.8961], ["C", "2a", 0.3124, 0.8465, 0.7805], ["C", "2a", 0.3402, 0.7754, 0.2937], ["C", "2a", 0.3894, 0.6174, 0.3821], ["C", "2a", 0.4224, 0.4166, 0.162], ["C", "2a", 0.4223, 0.5, 0.0463], ["C", "2a", 0.4467, 0.0074, 0.9827], ["C", "2a", 0.4433, 0.8396, 0.7513], ["H", "2a", -0.0043, 0.2733, 0.0192], ["H", "2a", 0.0863, 0.0649, 0.5842], ["H", "2a", 0.0432, 0.0412, 0.0594], ["H", "2a", 0.0897, 0.3772, 0.8233], ["H", "2a", 0.1163, 0.0218, 0.3655], ["H", "2a", 0.1932, 0.4938, 0.1209], ["H", "2a", 0.2103, 0.9401, 0.9163], ["H", "2a", 0.217, 0.7784, 0.2427], ["H", "2a", 0.209, 0.786, 0.7126], ["H", "2a", 0.2949, 0.12, 0.2156], ["H", "2a", 0.3256, 0.2885, 0.7958], ["H", "2a", 0.3558, 0.3335, 0.5794], ["H", "2a", 0.3191, 0.5606, 0.9781], ["H", "2a", 0.3618, 0.3469, 0.4021], ["H", "2a", 0.382, 0.8926, 0.3538], ["H", "2a", 0.3885, 0.7684, 0.2154], ["H", "2a", 0.4493, 0.0752, 0.0725], ["H", "2a", 0.441, 0.7729, 0.6611], ["O", "2a", 0.0374, 0.5314, 0.2531], ["O", "2a", 0.4965, 0.621, 0.4891]], "relaxed_in": "r²SCAN+rVV10", "before_relaxation": {"source": "a measured one from the Crystallography Open Database", "space_group": "P2_1", "cell": {"a": 9.84, "b": 7.914, "c": 10.748, "beta": 112.01}, "sites": [["C", "2a", 0.0069, 0, 0.3865], ["C", "2a", 0.0109, 0.5188, 0.4939], ["C", "2a", 0.096, 0.1849, 0.0746], ["C", "2a", 0.1015, 0.4245, 0.7211], ["C", "2a", 0.1386, 0.4633, 0.4787], ["C", "2a", 0.1509, 0.487, 0.346], ["C", "2a", 0.2221, 0.2306, 0.1638], ["C", "2a", 0.2284, 0.3685, 0.7085], ["C", "2a", 0.2469, 0.3888, 0.5879], ["C", "2a", 0.2811, 0.4068, 0.1898], ["C", "2a", 0.3004, 0.4597, 0.3339], ["C", "2a", 0.3154, 0.9365, 0.8809], ["C", "2a", 0.3203, 0.8468, 0.7728], ["C", "2a", 0.3355, 0.7774, 0.2941], ["C", "2a", 0.3881, 0.6229, 0.3788], ["C", "2a", 0.4247, 0.4195, 0.1665], ["C", "2a", 0.4311, 0.5078, 0.0582], ["C", "2a", 0.44, 0.0168, 0.966], ["C", "2a", 0.4492, 0.8379, 0.7486], ["H", "2a", 0.0319, 0.2673, 0.0184], ["H", "2a", 0.0645, 0.0704, 0.5796], ["H", "2a", 0.0683, 0.0692, 0.0657], ["H", "2a", 0.0886, 0.4112, 0.8038], ["H", "2a", 0.0941, 0.0389, 0.3776], ["H", "2a", 0.2081, 0.4843, 0.1253], ["H", "2a", 0.2269, 0.943, 0.8967], ["H", "2a", 0.2286, 0.7732, 0.2493], ["H", "2a", 0.2349, 0.7906, 0.7145], ["H", "2a", 0.2824, 0.1436, 0.2176], ["H", "2a", 0.3028, 0.3162, 0.7824], ["H", "2a", 0.335, 0.3512, 0.5799], ["H", "2a", 0.3458, 0.5635, 0.999], ["H", "2a", 0.3532, 0.3672, 0.3968], ["H", "2a", 0.3635, 0.8782, 0.351], ["H", "2a", 0.3801, 0.7821, 0.2265], ["H", "2a", 0.4376, 0.0782, 0.0411], ["H", "2a", 0.4513, 0.7759, 0.6737], ["O", "2a", 0.0468, 0.5344, 0.2487], ["O", "2a", 0.4963, 0.626, 0.4812]]}}, "values": {"formation_energy_eV_per_atom": -0.093, "energy_above_hull_meV_per_atom": 187, "cohesive_energy_eV_per_atom": 5.07, "band_gap_eV": 3.07, "gap_is_direct": true, "least_direct_gap_eV": 3.07, "density_g_per_cm3": 1.28, "volume_Å3_per_atom": 9.27, "magnetic_order": "none", "covalent_groups_of_non_metals_per_formula_unit": {"C19H18O2": 1}, "dimensions_of_bonding": 0, "is_polar": true, "nearest_neighbours_Å": {"C–H": 1.08, "C–O": 1.22, "C–C": 1.33}, "neighbours": {"C1, C2, C4, C8, C9, C12, C13, C17, C18 and C19": "1 H at 1.08 to 1.09 Å and 2 C at 1.39 to 1.40 Å (C–C–C 120 to 121°)", "C3": "2 H at 1.08 Å (117° apart) and 1 C at 1.33 Å", "C5 and C16": "3 C at 1.39 to 1.52 Å", "C6 and C15": "1 O at 1.22 Å and 2 C at 1.48 to 1.53 Å", "C7": "1 H at 1.09 Å and 2 C at 1.33 and 1.50 Å (C–C–C 126°)", "C10 and C11": "1 H at 1.09 Å and 3 C at 1.50 to 1.54 Å", "C14": "3 H (2 at 1.09 and 1 at 1.10 Å) and 1 C at 1.50 Å", "H1, H2, H3, H4, H5, H6, H7, H8, H9, H10, H11, H12, H13, H14, H15, H16, H17 and H18": "1 C at 1.08 to 1.10 Å", "O1 and O2": "1 C at 1.22 Å"}, "lowest_mixture_of_other_formulas": [{"formula": "CH4", "space_group": "I-43m", "share_of_atoms": 0.449, "formation_energy_eV_per_atom": -0.258, "structure_is_from": "the Materials Project"}, {"formula": "C", "share_of_atoms": 0.397}, {"formula": "H2O", "space_group": "R-3", "share_of_atoms": 0.154, "formation_energy_eV_per_atom": -1.067, "structure_is_from": "the Materials Project"}], "energy_above_that_mixture_meV_per_atom": 187}, "measured": ["Measured at 200 K: a = 9.840 Å, b = 7.914 Å, c = 10.748 Å and β = 112.01° (Chem.Commun., 2015; COD 7117379). The relaxed volume is 6.8% smaller. In the measured cell, the relaxed fractional coordinates put every atom but H within 0.18 Å of its measured place, and every H within 0.38 Å. A measured place of H is often rough, above all where it was found with X-rays, which hardly see H and put it too near the atom that it is bonded to."], "notes_on_the_results": {"notes": ["DFT reaches this structure both by itself and after a learned potential has taken the relaxation's first steps. No distortion of lower symmetry was looked for, except any that an order of spins or orbitals brings, so the crystal may be unstable against one.", "Its volume ends 7% smaller than in the measured structure from which it began. The calculation leaves out thermal and zero-point expansion.", "The strongest bonds, judged by their lengths, form separate C₁₉H₁₈O₂ groups, and the shortest contact between those is H–H at 2.20 Å. Between atoms other than H it is C–O at 3.17 Å.", "No moments survive from a start with parallel spins.", "The band gap is direct, at the zone-boundary point k = (0.5, 0, −0.5). The valence bands are as high at Γ, to within 0.01 eV. Here k is in the reciprocal axes of the conventional cell."]}, "run_times": {"relaxation_and_ground_state": ["The learned potential PET-MAD, first guess at the structure, which DFT may not use (78 atoms): 58 s on 4 vCPUs (Intel Xeon).", "r²SCAN+rVV10 single point, 2 runs (78 atoms, 18 k-points, spin-polarised): 33 to 51 s each on 16 vCPUs (Intel Xeon).", "r²SCAN+rVV10 relaxation, 3 runs (78 atoms): from 71 s (60 k-points, 2 steps) to 81 s (18 k-points, 14 steps) on 16 vCPUs (Intel Xeon), summing to 3.9 min.", "r²SCAN+rVV10 single point with band energies, 2 runs (78 atoms, 18 k-points): 34 s (bands at 10 k-points) and 57 s (bands at 60 k-points) on 16 vCPUs (Intel Xeon).", "Together these used 1.9 vCPU-hours."]}}